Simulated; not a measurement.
{"material": "amorphous SiO₂/largely crystalline HfO₂ with an oxide layer of 50% Ra and 50% Zr, at 10.9×10¹⁴ cations/cm²", "family": "thinner and thicker dipole layers between amorphous silica and largely crystalline hafnia", "design": {"dopant": "Ra", "codopant": "Zr", "share": 50, "cations": 12}, "added_cations_1e14_per_cm2": {"Ra": 5.44, "Zr": 5.44}, "method": "Learned potentials made this structure. NEP89 quenched the two films, and PET-MAD relaxed them, and then, with every mass set to 25 u, melted the middle of the stack at 5000 K, held it at 3200 K for 4.5 ps, cooled it to 1400 K in 9 ps and then to 100 K, and relaxed it. r²SCAN at 500 eV (PAW, Γ point, dipole correction) then relaxed it for up to 12 steps, towards 0.12 eV/Å. Atoms tagged 0 stayed where the potentials put them, and those tagged 2 moved as one body. The undoped stacks' and crystalline oxides' values were calculated beforehand in the DFT code, with the same PAW files. A threshold shift is the vacuum step of a blank, which is the same stack with a layer of HfO₂, less this stack's. The blank's layer has as many cations as this one. What HSE06 adds to the blank is taken from a blank with eight. No cell was tested for whether bonds still join the silica to the hafnia.", "check_against_measurements": "At this dose the method failed its check. With La, Al and Y, mean shifts from the blank were 0.37 V off, where predicting no shift gives 0.29, though the three came out in the measured order. From the stack with no layer, which wasn't the check's zero, they were 0.20 V off. The measured values were interpolated or scaled from other doses, and the other elements and quantities are unchecked at this one. No measured shift was compared for Ra. No measured shift was compared for Zr.", "limits": "There is no silicon channel, gate metal or fixed charge, and the layer was put at the interface by hand. The potentials have no explicit long-range electrostatics. PET-MAD's energies favour large dipoles more than r²SCAN's do, so it probably exaggerates differences between layers. The slab's free faces can set its gap. The melt's height is fixed by an assumed volume for each oxide, which the added thickness mostly repeats.", "note": "This is one small glass. Its step scatters from glass to glass by 0.6 to 1.2 V, depending on the layer, so only the mean of many is a prediction. A state's shares are as the DFT code divides it among the atoms, and another division would give other shares.", "zero_of_the_shifts": "The blank only adds HfO₂ to HfO₂, which should shift nothing, yet its vacuum step lies 0.41 ± 0.05 V from that of the stack with no layer, for an unknown cause. So the zero of these shifts is unsure by about that much, and those from the blank were mostly more negative than the measured ones.", "threshold_shift_of_all_cells_V": {"mean": -0.946, "standard_error": 0.072, "cells": 127, "mean_from_the_stack_with_no_layer": -0.534}, "r2SCAN": {"vacuum_step_hafnia_less_silica_eV": -0.22, "slab_gap_eV": 3.901, "highest_filled_state_shares": {"O": 0.95, "Si": 0.0, "Hf": 0.03, "Ra": 0.01, "Zr": 0.02}, "lowest_empty_state_shares": {"O": 0.6, "Si": 0.07, "Hf": 0.02, "Ra": 0.13, "Zr": 0.17}, "threshold_shift_V": -1.217, "largest_force_left_eV_per_angstrom": 0.051, "dopants": {"Ra": {"effective_coordination_number": 6.97, "oxygen_bond_angstrom": 2.849, "share_of_its_oxygens_on_Si": 0.21, "share_of_its_oxygens_on_Hf": 0.76}, "Zr": {"effective_coordination_number": 4.69, "oxygen_bond_angstrom": 2.043, "share_of_its_oxygens_on_Si": 0.26, "share_of_its_oxygens_on_Hf": 0.59}}, "Si_O_Si_bridges": 43, "oxygens_on_one_Si": 10, "O_O_bonds": 0}, "structure_from_the_learned_potentials": {"cell_angstrom": [10.5, 10.5, 31.0], "elements": "O O O O Si O Si O O O O O Si O O Si Si Si O Si Si O O O Si O Si O O Si O O O Si O O O O O Si Si O O Si O O O O O Si Si O O O O O O Si Si O Si O O O Si Si O O Si O O Si O Hf Hf O O O O O O O O O O O O Hf O O Hf Hf O O O Hf Hf O O Hf O Hf Hf O Hf Hf Hf Hf O O Hf O Hf O O O O O O O O O O Hf O O O O Hf Hf Hf Hf O O O O Hf O Hf O O Hf O O O Ra O O O O O Zr O O O O O O Zr O Ra Zr O O O O Ra Zr Ra Ra Ra O Zr Zr", "tags": "010011110010000101000110111100010010000011101100100010111111000110101101212112222211122112221222111211121121112222121111211121222112122222212111111111111111111111111111111111", "positions_angstrom": [[7.958, 3.794, 7.579], [6.227, 8.603, 9.974], [5.118, 6.359, 5.279], [9.864, 5.05, 6.028], [2.84, 9.841, 9.407], [0.757, 2.898, 9.706], [3.388, 4.471, 10.956], [6.495, 10.124, 12.127], [9.252, 0.925, 7.73], [0.346, 1.408, 5.597], [3.896, 6.027, 10.938], [6.62, 9.999, 7.593], [1.799, 3.466, 8.541], [5.679, 4.941, 7.368], [5.818, 0.955, 5.42], [1.149, 8.322, 11.396], [1.825, 1.175, 6.275], [6.064, 8.653, 11.584], [1.164, 7.209, 6.486], [4.845, 2.131, 5.97], [5.746, 4.946, 5.735], [6.405, 3.591, 9.646], [6.864, 2.239, 11.908], [1.703, 10.051, 6.28], [1.034, 1.411, 10.308], [4.558, 8.317, 12.049], [7.914, 6.265, 11.616], [7.029, 4.903, 11.818], [5.318, 7.782, 7.608], [0.31, 5.913, 7.06], [3.46, 8.271, 5.934], [4.665, 3.632, 11.615], [8.858, 8.914, 8.759], [5.643, 9.071, 8.542], [2.4, 9.148, 10.805], [2.117, 8.838, 8.359], [7.311, 4.863, 5.27], [4.976, 3.59, 5.218], [1.847, 2.175, 7.563], [2.095, 8.552, 6.76], [9.432, 7.489, 9.324], [9.91, 6.266, 17.197], [7.968, 0.571, 10.148], [9.296, 1.217, 6.101], [2.158, 4.408, 12.017], [3.097, 3.925, 9.443], [4.357, 10.012, 8.86], [9.771, 6.56, 8.085], [8.277, 6.651, 10.108], [6.4, 3.652, 8.052], [5.002, 7.804, 6.008], [8.697, 2.614, 5.525], [0.259, 7.563, 10.269], [8.28, 0.032, 5.551], [10.472, 0.255, 9.874], [1.118, 1.442, 11.919], [1.985, 7.185, 12.294], [9.081, 0.028, 9.068], [7.609, 0.775, 11.727], [0.127, 9.102, 12.33], [6.719, 10.214, 5.956], [3.318, 1.574, 5.697], [5.481, 2.404, 7.481], [10.257, 3.732, 13.68], [0.026, 3.132, 15.159], [8.514, 4.124, 6.082], [2.432, 0.879, 9.672], [6.064, 8.851, 5.331], [6.255, 3.584, 11.229], [7.052, 7.512, 12.251], [1.253, 4.799, 7.792], [3.696, 6.945, 12.293], [6.297, 2.379, 23.958], [9.424, 9.385, 21.481], [7.762, 2.376, 25.35], [10.292, 0.536, 22.202], [0.381, 4.103, 22.0], [1.044, 5.879, 23.961], [1.045, 9.384, 23.958], [1.047, 2.382, 23.967], [9.02, 9.392, 23.76], [3.808, 7.633, 25.717], [5.336, 0.662, 22.024], [3.858, 4.722, 17.55], [10.487, 1.509, 15.067], [6.614, 4.125, 25.78], [3.771, 9.393, 23.761], [0.81, 2.169, 21.514], [5.364, 6.026, 19.364], [3.807, 4.131, 25.727], [5.184, 7.627, 24.251], [7.767, 5.876, 25.349], [9.678, 5.199, 20.03], [1.37, 7.632, 25.77], [9.023, 2.38, 23.768], [5.178, 0.629, 24.25], [1.32, 4.931, 20.115], [3.944, 0.78, 19.448], [7.85, 0.05, 20.777], [10.428, 0.632, 24.252], [0.94, 8.925, 16.895], [8.365, 0.958, 18.982], [6.245, 9.346, 21.596], [6.62, 7.627, 25.776], [4.967, 5.763, 21.391], [1.253, 5.572, 16.746], [7.767, 9.381, 25.346], [4.04, 2.071, 21.048], [2.292, 3.168, 20.318], [1.809, 9.862, 14.31], [2.517, 5.879, 25.346], [6.294, 9.378, 23.961], [2.515, 2.38, 25.355], [9.054, 4.131, 25.724], [9.412, 0.052, 17.643], [1.363, 0.629, 25.779], [3.283, 8.638, 18.884], [7.054, 5.486, 21.268], [7.783, 8.143, 21.97], [0.724, 4.094, 18.258], [9.054, 0.629, 25.725], [10.076, 1.921, 19.929], [4.951, 3.91, 22.123], [6.869, 7.351, 18.54], [6.611, 0.629, 25.776], [1.598, 6.416, 18.655], [3.805, 0.632, 25.723], [1.366, 4.133, 25.782], [10.432, 7.632, 24.248], [9.178, 4.454, 18.172], [8.764, 6.396, 21.447], [10.431, 4.129, 24.256], [5.072, 7.7, 22.097], [9.021, 5.882, 23.764], [9.059, 7.633, 25.717], [3.774, 5.877, 23.764], [2.516, 9.384, 25.345], [3.772, 2.384, 23.769], [5.179, 4.126, 24.255], [8.644, 7.576, 19.665], [6.295, 5.875, 23.965], [3.652, 6.746, 18.366], [2.411, 1.018, 21.656], [5.272, 7.834, 17.394], [3.731, 10.281, 16.549], [7.52, 1.234, 15.596], [7.927, 2.907, 18.582], [6.643, 0.436, 18.025], [2.815, 6.865, 16.39], [5.355, 3.013, 19.738], [5.965, 8.819, 19.736], [9.883, 8.468, 18.085], [10.387, 7.633, 22.062], [8.07, 8.208, 17.147], [8.776, 0.701, 12.838], [9.365, 3.639, 16.204], [7.353, 5.438, 17.788], [0.027, 9.413, 19.817], [5.697, 4.039, 18.096], [4.11, 6.288, 13.666], [2.424, 8.836, 21.364], [4.819, 9.939, 18.26], [1.477, 3.663, 15.743], [5.964, 3.211, 16.307], [3.081, 5.93, 20.608], [9.267, 6.118, 12.496], [7.532, 2.875, 21.549], [0.338, 0.339, 13.322], [4.013, 4.004, 14.762], [8.062, 6.39, 15.173], [1.533, 1.36, 17.884], [0.723, 6.102, 14.762], [2.538, 8.864, 15.819], [0.607, 5.398, 12.977]]}, "structure_after_r2SCAN": {"cell_angstrom": [10.5, 10.5, 31.0], "elements": "O O O O Si O Si O O O O O Si O O Si Si Si O Si Si O O O Si O Si O O Si O O O Si O O O O O Si Si O O Si O O O O O Si Si O O O O O O Si Si O Si O O O Si Si O O Si O O Si O Hf Hf O O O O O O O O O O O O Hf O O Hf Hf O O O Hf Hf O O Hf O Hf Hf O Hf Hf Hf Hf O O Hf O Hf O O O O O O O O O O Hf O O O O Hf Hf Hf Hf O O O O Hf O Hf O O Hf O O O Ra O O O O O Zr O O O O O O Zr O Ra Zr O O O O Ra Zr Ra Ra Ra O Zr Zr", "tags": "010011110010000101000110111100010010000011101100100010111111000110101101212112222211122112221222111211121121112222121111211121222112122222212111111111111111111111111111111111", "positions_angstrom": [[7.958, 3.794, 7.579], [6.217, 8.581, 9.959], [5.118, 6.359, 5.279], [9.864, 5.05, 6.028], [2.837, 9.838, 9.419], [0.756, 2.89, 9.692], [3.399, 4.459, 10.914], [6.437, 10.111, 12.082], [9.252, 0.925, 7.73], [0.346, 1.408, 5.597], [3.886, 6.017, 10.86], [6.62, 9.999, 7.593], [1.799, 3.466, 8.541], [5.679, 4.941, 7.368], [5.818, 0.955, 5.42], [1.126, 8.295, 11.391], [1.825, 1.175, 6.275], [6.033, 8.626, 11.571], [1.164, 7.209, 6.486], [4.845, 2.131, 5.97], [5.746, 4.946, 5.735], [6.413, 3.571, 9.632], [6.854, 2.22, 11.882], [1.703, 10.051, 6.28], [1.04, 1.407, 10.315], [4.528, 8.282, 12.024], [7.893, 6.254, 11.588], [7.01, 4.893, 11.778], [5.318, 7.782, 7.608], [0.31, 5.913, 7.06], [3.46, 8.271, 5.934], [4.662, 3.615, 11.579], [8.858, 8.914, 8.759], [5.643, 9.071, 8.542], [2.364, 9.155, 10.804], [2.117, 8.838, 8.359], [7.311, 4.863, 5.27], [4.976, 3.59, 5.218], [1.847, 2.175, 7.563], [2.095, 8.552, 6.76], [9.421, 7.484, 9.326], [9.84, 6.181, 17.092], [7.947, 0.563, 10.12], [9.296, 1.217, 6.101], [2.157, 4.366, 11.936], [3.12, 3.9, 9.397], [4.357, 10.012, 8.86], [9.771, 6.56, 8.085], [8.25, 6.646, 10.075], [6.4, 3.652, 8.052], [5.002, 7.804, 6.008], [8.697, 2.614, 5.525], [0.267, 7.539, 10.23], [8.28, 0.032, 5.551], [10.473, 0.262, 9.86], [1.134, 1.415, 11.915], [1.975, 7.15, 12.246], [9.079, 0.026, 9.073], [7.574, 0.746, 11.706], [0.05, 9.043, 12.286], [6.719, 10.214, 5.956], [3.318, 1.574, 5.697], [5.481, 2.404, 7.481], [10.254, 3.62, 13.538], [-0.051, 3.058, 15.052], [8.514, 4.124, 6.082], [2.434, 0.879, 9.656], [6.064, 8.851, 5.331], [6.25, 3.565, 11.216], [7.034, 7.497, 12.224], [1.253, 4.799, 7.792], [3.673, 6.896, 12.246], [6.167, 2.242, 23.838], [9.305, 9.255, 21.339], [7.631, 2.24, 25.231], [10.196, 0.376, 22.084], [0.191, 3.985, 21.894], [0.913, 5.743, 23.841], [0.914, 9.247, 23.838], [0.916, 2.246, 23.848], [8.889, 9.256, 23.64], [3.678, 7.496, 25.597], [5.206, 0.535, 21.911], [3.771, 4.67, 17.388], [10.394, 1.431, 15.009], [6.484, 3.988, 25.66], [3.641, 9.257, 23.642], [0.664, 2.053, 21.424], [5.27, 5.939, 19.24], [3.676, 3.994, 25.608], [5.054, 7.491, 24.131], [7.636, 5.739, 25.23], [9.563, 5.117, 19.888], [1.239, 7.495, 25.65], [8.892, 2.243, 23.649], [5.048, 0.493, 24.13], [1.199, 4.815, 19.993], [3.803, 0.665, 19.364], [7.727, -0.07, 20.675], [10.298, 0.496, 24.133], [0.811, 8.924, 16.755], [8.225, 0.865, 18.893], [6.126, 9.217, 21.477], [6.489, 7.49, 25.656], [4.854, 5.631, 21.252], [1.175, 5.464, 16.65], [7.636, 9.244, 25.227], [3.903, 1.954, 20.938], [2.142, 3.056, 20.229], [1.799, 9.803, 14.169], [2.386, 5.743, 25.227], [6.163, 9.242, 23.841], [2.384, 2.244, 25.235], [8.924, 3.994, 25.604], [9.253, -0.016, 17.54], [1.232, 0.493, 25.659], [3.166, 8.53, 18.765], [6.938, 5.368, 21.152], [7.665, 8.014, 21.846], [0.596, 3.978, 18.143], [8.923, 0.492, 25.605], [9.916, 1.81, 19.855], [4.826, 3.785, 22.009], [6.761, 7.272, 18.394], [6.481, 0.493, 25.656], [1.503, 6.288, 18.537], [3.674, 0.496, 25.604], [1.235, 3.997, 25.662], [10.301, 7.496, 24.128], [9.061, 4.366, 18.051], [8.647, 6.271, 21.329], [10.3, 3.992, 24.136], [4.96, 7.559, 21.974], [8.891, 5.745, 23.644], [8.928, 7.497, 25.597], [3.643, 5.74, 23.644], [2.385, 9.247, 25.225], [3.641, 2.248, 23.649], [5.048, 3.989, 24.135], [8.519, 7.494, 19.549], [6.165, 5.738, 23.845], [3.551, 6.655, 18.26], [2.279, 0.922, 21.564], [5.161, 7.756, 17.266], [3.593, 10.225, 16.481], [7.481, 1.176, 15.552], [7.816, 2.811, 18.428], [6.498, 0.342, 17.938], [2.681, 6.817, 16.291], [5.182, 2.934, 19.584], [5.851, 8.719, 19.62], [9.766, 8.392, 17.944], [10.267, 7.503, 21.94], [7.972, 8.116, 17.007], [8.74, 0.629, 12.792], [9.251, 3.619, 16.022], [7.258, 5.358, 17.656], [-0.085, 9.315, 19.674], [5.595, 3.953, 17.946], [4.075, 6.187, 13.582], [2.318, 8.764, 21.259], [4.692, 9.85, 18.169], [1.387, 3.56, 15.648], [5.86, 3.149, 16.159], [2.969, 5.816, 20.476], [9.241, 6.079, 12.443], [7.387, 2.764, 21.447], [0.311, 0.286, 13.297], [3.888, 3.85, 14.629], [8.055, 6.231, 15.103], [1.383, 1.222, 17.873], [0.638, 6.003, 14.667], [2.446, 8.794, 15.749], [0.568, 5.315, 12.898]]}, "run_times": ["melt and quench of 2 cells with the learned potential PET-MAD, 64 runs (174 atoms): 2,303 to 6,166 s each on 4 vCPUs (AMD EPYC, Intel Xeon).", "r²SCAN relaxation, 127 runs (174 atoms): 258 to 2,136 s each on 16 vCPUs (AMD EPYC, Intel Xeon).", "HSE06 single point, 4 runs (174 atoms): 678 to 1,135 s each on 16 vCPUs (AMD EPYC)."]}